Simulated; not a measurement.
{"formula": "RbSbBrF3", "space_group": "P-1", "property": "band gap under pressure", "method": {"name": "r²SCAN, from cells of slightly less and more volume with the shape and atoms relaxed, at 0 K", "program": "dft", "known_error": "In our tests of r²SCAN on nine mostly stiff crystals without moments, the gap's dE/d ln V was on average 1.0 eV from the measured one and its dE/dP 7 meV per GPa, though a soft crystal's error per GPa can be many times that."}, "notes": ["The slopes leave out spin–orbit coupling, which can change them.", "The remaining notes are on the crystal's structure and ground state.", "The gap of a halide in r²SCAN is typically 25 to 35% too narrow, by our tests."], "caution": "Some of these results are doubtful; see the notes after them.", "structure": {"cell": {"a": 4.494, "b": 7.7, "c": 8.97, "alpha": 110.45, "beta": 100.04, "gamma": 104.07}, "sites": [["Rb", "2i", 0.0148, 0.189, 0.3504], ["Sb", "2i", 0.314, 0.6608, 0.2078], ["Br", "2i", 0.437, 0.2675, 0.0714], ["F", "2i", 0.2209, 0.2584, 0.6988], ["F", "2i", 0.305, 0.6232, 0.415], ["F", "2i", 0.3962, 0.9446, 0.3189]], "relaxed_in": "r²SCAN", "starting_structure": "a measured one from the Crystallography Open Database"}, "values": {"gap_slope_with_pressure_meV_per_GPa": -5.3, "gap_slope_with_log_volume_eV": 0.09, "least_direct_gap_slope_with_log_volume_eV": 0.08, "hydrostatic_bulk_modulus_GPa": 17.0}, "ground_state": {"method": "r²SCAN", "program": "dft", "energy_above_hull_meV_per_atom": 0, "band_gap_eV": 4.19, "band_gap_with_spin_orbit_eV": 4.11, "magnetic_order": "none"}, "notes_on_the_results": {"notes": ["With 2% less and more volume (steps of 0.02 in ln V), and the shape and atoms relaxed, the pressure changes by +0.37 and −0.31 GPa, which is a bulk modulus of 17.0 GPa. Each 1% of volume changes a by 0.37%, b by 0.36% and c by 0.21%, and the angles too.", "The r²SCAN gap changes by −3 meV when squeezed and by +1 meV when stretched, so dE/d ln V is 0.09 eV and dE/dP is −5.3 meV per GPa. The two sides differ, so that slope is rough.", "The least direct gap changes by −4 meV when squeezed and by 0 meV when stretched, so its dE/d ln V is 0.08 eV and its dE/dP is −4.6 meV per GPa. The two sides differ, so that slope is rough.", "A slope of under 1 eV in the volume is within the method's error, so even its sign is unsure."]}, "run_times": {"this_property": ["r²SCAN relaxation in a fixed cell, 11 runs (12 atoms, 168 k-points): from 13 s (1 step) to 35 s (5 steps) on 16 vCPUs (AMD EPYC), summing to 4.6 min.", "r²SCAN single point with band energies, 3 runs (12 atoms, 45 k-points, bands at 90 k-points): 9 to 11 s each on 16 vCPUs (AMD EPYC), summing to 30 s.", "Together these used 82 vCPU-minutes."]}}